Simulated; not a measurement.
{"material": "amorphous Zr₄₉Hf₂₈Ta₂₃ oxide", "nominal_atomic_percent": {"Hf": 8.99, "O": 67.9, "Ta": 7.38, "Zr": 15.73}, "how_its_cells_were_made": "The learned potential PET-MAD-S 1.6 cooled 6 melts of about 100 atoms (starting temperature 4000 to 4400 K) at 87 to 98 K/ps, with its pressure corrected to DFT's, to 45% of their starting temperature, and then to 300 K in a few ps. VASP, in r²SCAN+rVV10 without spin, then relaxed each glass's atoms and volume at 0 K. Springs kept the hot anions from pairing. So fast a quench leaves more disorder than a real glass has, and the composition may really crystallise or unmix.", "cell": "Number 1 of 6. One cell's values scatter about the glass's.", "atoms_in_the_cell": {"Hf": 9, "O": 70, "Ta": 8, "Zr": 16}, "structure": {"method": "A learned potential's quench, last relaxed in r²SCAN+rVV10 by our DFT code.", "cubic_cell_side_angstrom": 11.022, "positions_angstrom": {"Hf": [[0.79, 6.62, 4.2], [4.08, 8.78, 3.63], [2.33, 9.57, 9.25], [3.58, 1.11, 2.54], [8.69, 4.7, 2.77], [8.44, 7.44, 7.75], [9.79, 8.96, 4.98], [9.64, 0.43, 7.03], [4.27, 1.39, 10.45]], "O": [[9.73, 5.65, 7.02], [2.55, 2.84, 3.08], [0.86, 8.52, 5.18], [10.46, 4.99, 4.04], [8.38, 0.61, 8.68], [2.3, 9.23, 2.84], [0.85, 10.52, 10.17], [10.2, 7.26, 8.89], [5.5, 7.86, 2.55], [9.71, 3.17, 1.83], [10.12, 7.45, 3.77], [3.17, 0.22, 0.72], [8.07, 9.28, 3.88], [10.69, 4.26, 8.98], [8.07, 7.92, 9.88], [0.48, 2.4, 10.57], [1.03, 3.96, 1.44], [2.58, 1.81, 7.17], [6.74, 2.85, 7.52], [10.58, 0.57, 1.25], [2.43, 8.46, 11.0], [5.93, 6.12, 5.0], [1.76, 9.93, 7.34], [6.3, 5.81, 0.3], [6.14, 0.74, 9.73], [7.96, 0.59, 5.65], [0.92, 3.74, 6.75], [5.87, 9.28, 10.84], [1.59, 0.56, 2.65], [4.42, 4.93, 3.06], [10.99, 1.22, 8.3], [4.07, 3.79, 5.74], [9.3, 9.33, 7.09], [10.6, 10.03, 3.3], [8.33, 8.3, 1.35], [6.68, 8.78, 7.94], [4.04, 6.47, 6.81], [8.21, 3.85, 4.76], [7.07, 3.76, 2.21], [3.6, 0.1, 8.91], [1.09, 6.39, 6.39], [4.01, 8.92, 7.73], [4.78, 10.69, 3.19], [0.28, 2.48, 4.45], [6.79, 6.26, 7.87], [4.58, 2.3, 1.31], [4.47, 6.93, 9.65], [0.49, 6.07, 10.65], [5.23, 0.31, 6.39], [2.82, 0.94, 4.88], [3.14, 7.18, 4.59], [10.79, 8.76, 0.94], [2.06, 5.03, 8.87], [1.8, 7.55, 8.59], [3.09, 2.68, 9.74], [8.78, 10.47, 10.87], [9.23, 2.44, 6.6], [8.26, 7.45, 5.67], [9.27, 5.6, 0.91], [6.13, 1.92, 4.46], [10.79, 10.87, 5.56], [5.77, 8.92, 4.87], [2.19, 4.89, 4.4], [7.61, 6.39, 2.91], [1.66, 6.4, 2.38], [5.93, 3.17, 10.3], [7.59, 0.31, 2.55], [3.2, 9.65, 5.36], [8.82, 2.69, 10.22], [3.46, 5.13, 0.68]], "Ta": [[7.02, 7.52, 4.26], [2.54, 4.76, 2.33], [7.35, 2.44, 5.74], [3.52, 0.08, 6.83], [7.22, 2.28, 9.28], [5.26, 7.35, 8.04], [0.41, 5.92, 8.19], [4.17, 5.46, 4.99]], "Zr": [[2.56, 6.47, 10.37], [1.37, 10.46, 4.43], [10.19, 0.86, 10.19], [5.57, 4.21, 1.14], [2.44, 8.02, 6.56], [6.6, 10.88, 4.22], [10.47, 4.16, 0.0], [1.43, 2.86, 8.68], [9.77, 7.39, 11.02], [0.36, 2.26, 2.47], [7.23, 9.92, 9.58], [1.27, 10.02, 1.19], [9.05, 10.14, 1.93], [6.52, 7.66, 0.8], [2.23, 2.88, 5.36], [10.14, 4.06, 5.8]]}}, "density": {"method": "The volume that VASP's r²SCAN+rVV10 gave after the learned potential's quench.", "known_error": "It was 4% from the measured density (root mean square) in 45 oxide glasses and dense films.", "g_per_cm3": 6.99}, "thermal_conductivity": {"method": "Calculated by the harmonic theory of Allen and Feldman, in r²SCAN+rVV10 without spin, by our plane-wave PAW DFT code. That relaxed the cell's atoms again at its volume, to 0.003 eV/Å, and found its force constants by perturbation theory, at 500 eV and Γ. They were interpolated to 4×4×4 wavevectors, with the long-ranged forces of the Born charges. A mode's diffusivity sums its couplings to the others by the heat flux, and we gave that sum's delta function a Gaussian's standard deviation of 1.1 meV, which is four spacings of the lower half of the modes. The modes have Bose–Einstein statistics, and the structure is frozen at every temperature. Anharmonicity, the long free paths of sound waves, any electrons' heat and a film's interfaces are left out.", "known_error": "It usually reads low, and it failed its check on films. For about 55 bulk oxide glasses at room temperature, it gave a median 0.8 of the measured value, and 0.65 to 1.1 for eight in ten. About a quarter of those were measured as diffusivities, which we multiplied by our own heat capacities. For 19 oxide and nitride films the median was 0.8 too, but that range was 0.5 to 1.6, and it predicted the changes between one laboratory's films no better than assuming none. In–Zn and In–Ga–Zn oxides read 0.45 to 0.75, and no oxide of Hf or Zr could be checked. Other temperatures are nearly unchecked, and the cold values can be much lower still, as Si₃N₄'s was at 100 K.", "at_300_k_w_per_m_k": 0.788, "along_x_y_and_z_at_300_k_w_per_m_k": [0.745, 0.79, 0.829], "by_temperature_w_per_m_k": {"100 K": 0.374, "150 K": 0.528, "200 K": 0.643, "250 K": 0.727, "300 K": 0.788, "400 K": 0.864, "500 K": 0.907, "600 K": 0.933}}, "dielectric_response": {"method": "Perturbation theory in r²SCAN+rVV10 by our DFT code, on a shifted 2×2×2 mesh, with the ions' part from the harmonic modes at Γ. One soft mode can dominate that part in a cell.", "known_error": "These weren't themselves checked against measurements. In 356 oxide cells both constants were a median 2% above those of a method in VASP, whose static constant erred by about 25% against measured oxides. That one was 1.6 to 1.8 times too high for five of nine films with much La or Zr, and only 0.4 to 0.6 of the four highest measured constants, those of Nb₂O₅, SrTa₂O₆, LaLuO₃ and a bismuth borate.", "electronic_dielectric_constant": 4.37, "static_dielectric_constant": 18.2, "mean_born_charges_e": {"Hf": 5.09, "O": -2.46, "Ta": 5.59, "Zr": 5.11}}, "run_times": ["r²SCAN+rVV10 relaxation, perturbation theory with a field and Allen–Feldman sums in our DFT code (103 atoms): 1,213 s on 16 vCPUs (AMD EPYC)."]}